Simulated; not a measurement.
{"formula": "Ho2SiO4S", "space_group": "Pbcm", "property": "effective masses", "method": {"name": "r²SCAN without spin–orbit coupling or phonons, as the bare bands' conductivity masses, averaged over each edge's carriers at 300 K", "program": "Our DFT code and BoltzTraP2 26.3.1", "known_error": "We have no test with 4f electrons in the core, and in our tests against HSE06 with spin–orbit coupling, r²SCAN's mean masses were 8% off for the electrons of 12 semiconductors and 13% off for the holes of nine, which were mostly too light."}, "notes": ["A carrier's mass is the harmonic mean over directions.", "The distance to the next band is the least at one k-point, among the states within 0.1 eV of the edge.", "Real 4f levels, which are left out, can lie within the gap, and then take the place of a band edge.", "Values are capped at 50 mₑ. A heavier mass is only rough, and the interpolation's noise can make it far too light.", "Coordinates of k are in the reciprocal axes of the conventional cell.", "The remaining notes are on the crystal's structure and ground state.", "Ho is calculated as trivalent, with its 4f electrons held in the core, so their moment and levels are left out. Its PAW file is pslibrary's, regenerated with an added f projector that was set by agreement with VASP.", "The gap in r²SCAN is usually too narrow, but the 4f levels that are left out, above all Pr's and Tb's, can really lie inside a wide gap, and make the real one narrower still."], "structure": {"cell": {"a": 6.016, "b": 6.866, "c": 10.594}, "sites": [["Ho", "4c", 0.1129, 0.25, 0], ["Ho", "4d", 0.3482, 0.528, 0.25], ["Si", "4c", 0.6182, 0.25, 0], ["O", "8e", 0.2182, 0.5669, 0.0294], ["O", "8e", 0.455, 0.2395, 0.6224], ["S", "4d", 0.0384, 0.8295, 0.25]], "relaxed_in": "r²SCAN", "starting_structure": "a measured one from the Crystallography Open Database"}, "values": {"electron_mass_mₑ": 0.59, "electron_masses_by_direction_mₑ": {"along b": 0.31, "along a": 0.93, "along c": 1.3}, "electron_density_of_states_mass_mₑ": 0.69, "effective_density_of_conduction_states_at_300_K_per_cm3": 1.4e+19, "conduction_bottom_at": "Γ", "distance_to_the_next_conduction_band_eV": 0.17, "hole_mass_mₑ": 0.87, "hole_masses_by_direction_mₑ": {"along b": 0.3, "along c": 7.0, "along a": "over 50"}, "hole_density_of_states_mass_mₑ": 3.4, "effective_density_of_valence_states_at_300_K_per_cm3": 1.6e+20, "valence_top_at": "zone-boundary point k = (0.5, 0, 0)", "distance_to_the_next_valence_band_eV": 0.0}, "ground_state": {"method": "r²SCAN", "program": "our DFT code", "energy_above_hull_meV_per_atom": 0, "magnetic_order_without_4f_moments": "none"}, "notes_on_the_results": {"notes": ["Holes, whose edge lies at the zone-boundary point k = (0.5, 0, 0): 0.30 mₑ along b, 7.00 along c and 62 along a, with a harmonic mean of 0.87. Their density-of-states mass, with all bands and valleys, is 3.42 mₑ. At the edge's own wavevector, the next band lies 0.15 eV lower. Among the states within 0.1 eV of the edge, that vertical distance falls to zero."]}, "run_times": {"this_property": ["Our DFT code, r²SCAN single point with band energies, 6 runs (32 atoms, 24 k-points): from 14 s (bands at 30 k-points) to 68 s (bands at 320 k-points) on 16 vCPUs (AMD EPYC), summing to 4.1 min.", "BoltzTraP2, band interpolation and Boltzmann transport (32 atoms, 6 bands, 628 irreducible k-points): 13 s on 4 vCPUs (AMD EPYC).", "Together these used 66 vCPU-minutes."]}}